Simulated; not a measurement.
{"formula": "Ti3VCo4", "space_group": "P4/mmm", "property": "magnetic moments under pressure", "method": {"name": "r²SCAN, from cells of slightly less and more volume with the shape and atoms relaxed, at 0 K", "program": "dft", "known_error": "In our tests of r²SCAN on three strongly magnetic metals, the net moment's fall with pressure was within 12% of the measured one in two of them, but three times too small in YFe₂, and in 29 crystals whose d ln m/d ln V was 1 or more, another meta-GGA found no magnetic order in half, and typically differed by a factor of two in the rest."}, "notes": ["The remaining notes are on the crystal's structure and ground state.", "r²SCAN puts the magnetic metals Cr, Fe and Co too low in energy beside many of their compounds, so one that has been made can seem unstable, most of all where that element is among its competing phases.", "r²SCAN can give a metal moments that are too large, or that the real one lacks, and can choose the wrong order."], "values": {"log_moment_slope_with_log_volume": 1.6, "hydrostatic_bulk_modulus_GPa": 172}, "structure": {"cell": {"a": 2.971, "c": 11.791}, "sites": [["Ti", "1a", 0, 0, 0], ["Ti", "2g", 0, 0, 0.2551], ["V", "1b", 0, 0, 0.5], ["Co", "2h", 0.5, 0.5, 0.1268], ["Co", "2h", 0.5, 0.5, 0.3788]], "relaxed_in": "r²SCAN", "starting_structure": "a calculated one from the Alexandria database"}, "ground_state": {"method": "r²SCAN", "program": "dft", "energy_above_hull_meV_per_atom": 4, "magnetic_order": "ferromagnetic"}, "notes_on_the_results": {"notes": ["With 2% less and more volume (steps of 0.02 in ln V), and the shape and atoms relaxed, in the same magnetic order, the pressure changes by +3.59 and −3.29 GPa, which is a bulk modulus of 172 GPa. Each 1% of volume changes a by 0.33% and c by 0.34%.", "The integral of the spin density's size, which is 1.03 μB per atom, changes by −3.19% when squeezed and by +3.20% when stretched, so d ln m/d ln V is 1.60. The net moment changes by −0.003 and +0.005 μB per formula unit."]}, "run_times": {"this_property": ["r²SCAN relaxation in a fixed cell, 5 runs (8 atoms, 864 k-points, spin-polarised): from 7 s (2 steps) to 11 s (3 steps) on 16 vCPUs (AMD EPYC), summing to 44 s."]}}